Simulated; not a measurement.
{"formula": "YCo4Ge", "space_group": "Cmmm", "property": "orbital make-up of the electronic states", "method": {"name": "r²SCAN, with Löwdin's projections of the states", "program": "our DFT code", "known_error": "In our tests on 61 crystals, our DFT code and VASP agreed within 0.05 eV on a centre and 1 point on a share nine times in ten, but another choice of orbitals often changes a share by 10 to 60% of itself, and typically moves a centre by 0.1 eV, or by 0.3 for an early metal's d and 0.7 for a metal's p."}, "notes": ["Our DFT code projects the states on free atoms' orbitals, made orthogonal by Löwdin's method, and our own script averages over energy, so counts and shares are approximate.", "A shell's centre is the mean energy of the middle 80% of its filled states, over all its element's atoms, and its marks are the means around their 10% and 90% points. Its count includes its share of the bonds, so a formally empty shell has one too.", "Energies are from the Fermi level, and states are counted down to −12 eV, or −17 for Y 4d, Ge 4s and Ge 4p. A shell may have gaps between its marks, so its centre is a mean and needn't be a level. Weight in a distant band can pull a mark far out, and the centre too.", "Densities of states are of both spins, and are converged to about 5%, except beside narrow peaks and in dips. Those at the Fermi level are averaged over about 0.1 eV, so beside a steep edge they take in its tail.", "The rest of the states lies in shells that aren't named, such as most elements' outer s, or in no orbital, as between the atoms. Most metals' empty p shells aren't projected on, so their neighbours' counts and shares take in part of that weight.", "The d shell of Y is wide enough to take in part of the neighbours' states, so its weight in the filled states and at the Fermi level can be too high.", "The remaining notes are on the crystal's structure and ground state.", "r²SCAN puts the magnetic metals Cr, Fe and Co too low in energy beside many of their compounds, so one that has been made can seem unstable, most of all where that element is among its competing phases.", "r²SCAN can give a metal moments that are too large, or that the real one lacks, and can choose the wrong order."], "values": {"filled_shells": {"Y 4d": {"electrons_per_atom": 2.3, "centre_eV": -2.79, "lower_mark_eV": -6.6, "upper_mark_eV": -0.5}, "Co 3d": {"electrons_per_atom": 7.7, "centre_eV": -2.92, "lower_mark_eV": -4.7, "upper_mark_eV": -1.1}, "Ge 4s": {"electrons_per_atom": 1.4, "centre_eV": -9.65, "lower_mark_eV": -10.7, "upper_mark_eV": -4.4}, "Ge 4p": {"electrons_per_atom": 3.3, "centre_eV": -3.87, "lower_mark_eV": -6.4, "upper_mark_eV": -1.0}}, "states_at_the_fermi_level_per_eV_per_atom": 0.56, "mean_states_per_eV_per_atom_in_ranges_from_the_fermi_level": {"−1.5 to 0 eV": 0.69, "−0.3 to 0 eV": 0.43, "0 to 0.3 eV": 0.99, "0 to 1.5 eV": 0.96}, "shares_at_the_fermi_level_percent": {"Co 3d": 73, "Y 4d": 11, "Ge 4p": 7, "Ge 4s": 1, "the rest": 8}, "states_at_the_fermi_level_per_eV_per_atom_of_its_element": {"Y 4d": 0.36, "Co 3d": 0.6, "Ge 4s": 0.024, "Ge 4p": 0.25}}, "structure": {"cell": {"a": 4.893, "b": 8.897, "c": 3.987}, "sites": [["Y", "2a", 0, 0, 0], ["Co", "4f", 0.25, 0.25, 0.5], ["Co", "4i", 0, 0.3145, 0], ["Ge", "2c", 0.5, 0, 0.5]], "relaxed_in": "r²SCAN", "starting_structure": "a calculated one from the Alexandria database"}, "ground_state": {"method": "r²SCAN", "program": "our DFT code", "energy_above_hull_meV_per_atom": 95, "magnetic_order": "antiferromagnetic"}, "notes_on_the_results": {"notes": ["Within 1.5 eV of the Fermi level the density of states, per eV and atom and averaged over about 0.1 eV, is highest (1.55) at +0.35 eV. It stays above half of that from +0.08 to +0.88 eV. Within 1.5 eV of the Fermi level it is lowest (0.41) at −0.15 eV."]}, "run_times": {"this_property": ["Our DFT code, r²SCAN single point with density of states (12 atoms, 252 k-points, 1,904-point k-mesh for the density of states, spin-polarised): 46 s on 16 vCPUs (AMD EPYC)."]}}